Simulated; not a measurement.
{"material": "Zr₃Au on Ga₂AsP(001)", "family": "metallic compounds on III–V and II–VI semiconductors", "design": {"semiconductor": "Ga2AsP", "face": "(001)", "contact": "Zr3Au"}, "name": "Zr₃Au on Ga₂AsP(001)", "semiconductor": "Ga2AsP", "semiconductor_face": "(001)", "contact": "Zr3Au", "contact_structure": "relaxed from COD 1510331", "contact_space_group": "Pm-3n", "spin": "none, so any magnetic order is left out", "terminating_element": null, "segregated_element": null, "method": "Periodic cells of alternating semiconductor and contact, each with two interfaces and its own orientation of the contact, which takes the strain. The learned potential PET-MAD chose each cell's endings and arrangement. Our DFT code then relaxed all but the semiconductor's middle in r²SCAN (PAW, 480 eV). A barrier joins r²SCAN's Fermi level to the bulk's HSE06 band edges through the electrostatic potential in that middle, with spin–orbit coupling in the valence edge. It and the interface energy are means of the cell's two interfaces. The interface energy is against the bulk semiconductor and the strained contact, whose strain energy is the learned potential's, at the chemical potentials given, which are in the middle of any range that is left free, and against the pure element for any added atoms. That with no reservoir has each cell at the potentials that favour it least, of those that the two crystals allow with the difference between the two mixed elements held as given. A relaxation has settled once its forces are under 0.12 eV/Å and the next step promises under 0.03 eV, or once they are under 0.35 eV/Å and two steps have gained under 0.03 eV.", "check_against_measurements": {"summary": "This method failed its comparison with measurements on such contacts. Against 47 published barriers of cleanly laid contacts on III–V crystals, nearly all pure metals and two on an antimony-covered face, it was 0.30 eV off (root mean square), and 0.19 eV too low on average. The difference between two contacts on one crystal was 0.22 eV off, which is worse than the 0.17 eV of predicting none, though the difference between two semiconductors under one metal did beat that. These compounds, the ordered alloys and interface energies are unchecked. So these values are this method's, and aren't known to be a real contact's.", "properties": {}}, "notes": ["arsenic's chemical potential is against its layers as r²SCAN relaxed them, which lie much further apart than in grey arsenic", "every interface is clean and at 0 K; the search lets the outer 3 to 4 Å of each crystal mix, which for a reactive metal can take up most or all of the contact, as that may be only 11 Å thick", "the search is short and can miss the lowest arrangement, and the barriers have no image lowering or band bending", "the k-mesh is shifted to leave out the zone's centre, so states at a band's very edge aren't sampled; a negative barrier means that the Fermi level lies in the band, and its size is rough", "VASP supplied the band edges' small steps from the k-mesh to the true extrema, and the spin–orbit shift", "the two mixed elements' chemical potentials differ as the energies of formation of GaAs and GaP do, or as nearly as the contact allows", "Ga₂AsP is an ordered crystal, which stands for the alloy with equal parts"], "caution": "Some of these results are doubtful; see the notes after them.", "electron_barrier_eV": 0.65, "hole_barrier_eV": 1.16, "hse06_band_gap_eV": 1.81, "interface_energy_J_per_m2": -0.28, "interface_energy_with_no_reservoir_J_per_m2": 0.03, "values_are": "means over the cells", "cells_without_a_result": 0, "barrier_standard_error_eV": 0.31, "barrier_standard_error_is": "from the difference between a cell's two interfaces", "chemical_potentials_against_the_elements_eV": {"Ga": -0.44, "As": -0.44, "P": -0.59, "Zr": -0.26, "Au": -0.77}, "cells": [{"contact_face": "(100)", "contact_strains_percent": [0.9, 0.9], "area_angstrom2": 61.8, "formula": "As20Au10Ga34P16Zr36", "electron_barrier_eV": 0.65, "hole_barrier_eV": 1.16, "interface_energy_J_per_m2": -0.28, "rough_electron_barriers_at_the_semiconductors_upper_and_lower_faces_from_the_field_in_its_middle_eV": [0.96, 0.34], "depth_of_the_deepest_atom_whose_bonding_differs_from_the_bulks_angstrom": 4.3, "k_mesh": [4, 4, 1], "largest_force_eV_per_angstrom": 0.11, "relaxation_settled": true, "thickest_mixed_layer_angstrom": 2.2, "contact_atoms": 46, "contact_atoms_over_3.6_angstrom_from_the_semiconductors": 26, "structure_from_the_learned_potential": {"lattice_angstrom": [[7.861, 0.0, 0.0], [0.0, 7.861, 0.0], [3.232, 1.678, 39.338]], "species": ["Zr", "Zr", "Au", "Au", "Zr", "Zr", "Zr", "Zr", "Zr", "Zr", "As", "As", "Ga", "Ga", "As", "As", "Ga", "Ga", "Zr", "Zr", "Ga", "Ga", "P", "P", "P", "P", "Ga", "Ga", "Ga", "Ga", "As", "As", "As", "As", "Ga", "Ga", "Ga", "Ga", "P", "P", "P", "P", "Ga", "Ga", "Ga", "Ga", "As", "As", "As", "As", "Ga", "Ga", "Ga", "Ga", "P", "P", "P", "P", "Ga", "Ga", "Ga", "Ga", "As", "As", "As", "As", "Ga", "Ga", "Ga", "Ga", "P", "P", "P", "P", "Ga", "Ga", "Ga", "Ga", "Zr", "Zr", "As", "As", "As", "As", "Zr", "Zr", "Zr", "Zr", "Zr", "Zr", "Au", "Au", "Zr", "Zr", "Au", "Au", "Zr", "Zr", "Zr", "Zr", "Zr", "Zr", "Zr", "Zr", "Au", "Au", "Zr", "Zr", "Zr", "Zr", "Au", "Au", "Zr", "Zr", "Zr", "Zr"], "cartesian_positions_angstrom": [[5.343, 2.493, -14.214], [1.412, 6.424, -14.214], [3.339, 0.579, -13.12], [7.27, 4.509, -13.12], [0.41, 1.563, -12.896], [4.34, 5.493, -12.896], [6.326, 7.434, -12.792], [2.395, 3.503, -12.792], [5.555, 2.276, -11.217], [1.625, 6.207, -11.218], [0.257, 3.653, -10.663], [4.187, 7.584, -10.664], [2.198, 1.542, -10.642], [6.128, 5.472, -10.642], [3.738, 4.208, -10.463], [7.668, 0.278, -10.463], [5.147, 1.982, -8.445], [1.216, 5.912, -8.445], [3.947, 5.923, -8.41], [0.017, 1.992, -8.41], [6.712, 5.885, -8.205], [2.781, 1.954, -8.205], [5.901, 0.023, -7.073], [5.891, 3.92, -7.029], [1.961, 7.851, -7.029], [1.971, 3.954, -7.073], [0.0, 0.0, -5.61], [7.861, 3.931, -5.61], [3.93, 7.862, -5.61], [3.93, 3.931, -5.61], [0.0, 1.965, -4.171], [0.0, 5.896, -4.171], [3.93, 1.965, -4.171], [3.93, 5.896, -4.171], [5.896, 1.965, -2.731], [5.896, 5.896, -2.731], [1.965, 1.965, -2.731], [1.965, 5.896, -2.731], [5.896, 0.0, -1.39], [5.896, 3.931, -1.39], [1.965, 7.862, -1.39], [1.965, 3.931, -1.39], [0.0, 0.0, -0.048], [7.861, 3.931, -0.048], [3.93, 7.862, -0.048], [3.93, 3.931, -0.048], [0.0, 1.965, 1.39], [0.0, 5.896, 1.39], [3.93, 1.965, 1.39], [3.93, 5.896, 1.39], [5.896, 1.965, 2.83], [5.896, 5.896, 2.83], [1.965, 1.965, 2.83], [1.965, 5.896, 2.83], [5.896, 0.0, 4.172], [5.896, 3.931, 4.172], [1.965, 7.862, 4.172], [1.965, 3.931, 4.172], [0.0, 0.0, 5.513], [7.861, 3.931, 5.513], [3.93, 7.862, 5.513], [3.93, 3.931, 5.513], [0.039, 1.967, 6.963], [-0.036, 5.89, 6.932], [3.924, 1.969, 6.966], [3.92, 5.892, 6.97], [5.916, 2.025, 8.355], [1.908, 5.948, 8.353], [5.894, 5.872, 8.414], [1.983, 1.952, 8.456], [5.817, 0.043, 9.636], [2.031, 3.992, 9.667], [1.923, -0.023, 9.836], [6.001, 3.881, 9.87], [3.915, 4.789, 10.857], [4.035, 7.26, 11.015], [7.591, 7.79, 11.056], [0.238, 3.915, 11.156], [5.681, 3.347, 12.637], [1.79, 7.304, 12.686], [6.946, 5.891, 12.954], [3.039, 1.983, 13.039], [7.407, 1.282, 13.373], [3.509, 5.163, 13.456], [4.763, 7.888, 13.837], [0.884, 3.924, 13.845], [5.639, 5.146, 15.402], [1.694, 1.218, 15.415], [7.599, 7.11, 15.41], [3.673, 3.175, 15.485], [6.549, 2.305, 15.687], [2.608, 6.238, 15.7], [0.738, 4.158, 16.826], [4.687, 0.216, 16.829], [6.622, 6.142, 18.155], [2.685, 2.206, 18.174], [3.67, 5.161, 18.244], [7.599, 1.226, 18.233], [5.636, 3.199, 18.259], [1.696, 7.13, 18.257], [4.639, 0.262, 19.593], [0.714, 4.184, 19.597], [7.584, 7.134, 20.968], [3.655, 3.203, 20.972], [2.679, 6.156, 20.971], [6.611, 2.223, 20.97], [5.628, 5.18, 20.959], [1.695, 1.246, 20.969], [4.637, 0.262, 22.358], [0.708, 4.194, 22.358], [6.607, 6.155, 23.762], [2.677, 2.224, 23.764], [3.677, 5.171, 23.688], [7.606, 1.24, 23.69], [5.633, 3.213, 23.696], [1.702, 7.143, 23.698]]}, "structure_relaxed_in_r2scan": {"lattice_angstrom": [[7.861, 0.0, 0.0], [0.0, 7.861, 0.0], [3.23, 1.677, 39.341]], "species": ["Zr", "Zr", "Au", "Au", "Zr", "Zr", "Zr", "Zr", "Zr", "Zr", "As", "As", "Ga", "Ga", "As", "As", "Ga", "Ga", "Zr", "Zr", "Ga", "Ga", "P", "P", "P", "P", "Ga", "Ga", "Ga", "Ga", "As", "As", "As", "As", "Ga", "Ga", "Ga", "Ga", "P", "P", "P", "P", "Ga", "Ga", "Ga", "Ga", "As", "As", "As", "As", "Ga", "Ga", "Ga", "Ga", "P", "P", "P", "P", "Ga", "Ga", "Ga", "Ga", "As", "As", "As", "As", "Ga", "Ga", "Ga", "Ga", "P", "P", "P", "P", "Ga", "Ga", "Ga", "Ga", "Zr", "Zr", "As", "As", "As", "As", "Zr", "Zr", "Zr", "Zr", "Zr", "Zr", "Au", "Au", "Zr", "Zr", "Au", "Au", "Zr", "Zr", "Zr", "Zr", "Zr", "Zr", "Zr", "Zr", "Au", "Au", "Zr", "Zr", "Zr", "Zr", "Au", "Au", "Zr", "Zr", "Zr", "Zr"], "cartesian_positions_angstrom": [[5.341, 2.526, -14.236], [1.409, 6.46, -14.235], [3.376, 0.563, -13.174], [7.304, 4.492, -13.174], [0.407, 1.561, -12.865], [4.337, 5.492, -12.868], [6.327, 7.448, -12.821], [2.398, 3.518, -12.823], [5.523, 2.298, -11.239], [1.594, 6.23, -11.24], [0.196, 3.731, -10.625], [4.126, 7.661, -10.625], [2.171, 1.602, -10.66], [6.1, 5.533, -10.659], [3.736, 4.221, -10.436], [7.664, 0.29, -10.435], [5.134, 1.941, -8.453], [1.204, 5.872, -8.454], [3.926, 6.02, -8.476], [-0.004, 2.09, -8.478], [6.682, 5.865, -8.225], [2.751, 1.934, -8.225], [5.889, 0.014, -7.055], [5.907, 3.902, -7.021], [1.976, 7.833, -7.021], [1.959, 3.945, -7.055], [0.0, 0.0, -5.61], [7.861, 3.931, -5.61], [3.93, 7.862, -5.61], [3.93, 3.931, -5.61], [0.0, 1.965, -4.171], [0.0, 5.896, -4.171], [3.93, 1.965, -4.171], [3.93, 5.896, -4.171], [5.896, 1.965, -2.731], [5.896, 5.896, -2.731], [1.965, 1.965, -2.731], [1.965, 5.896, -2.731], [5.896, 0.0, -1.39], [5.896, 3.931, -1.39], [1.965, 7.862, -1.39], [1.965, 3.931, -1.39], [0.0, 0.0, -0.048], [7.861, 3.931, -0.048], [3.93, 7.862, -0.048], [3.93, 3.931, -0.048], [0.0, 1.965, 1.39], [0.0, 5.896, 1.39], [3.93, 1.965, 1.39], [3.93, 5.896, 1.39], [5.896, 1.965, 2.83], [5.896, 5.896, 2.83], [1.965, 1.965, 2.83], [1.965, 5.896, 2.83], [5.896, 0.0, 4.172], [5.896, 3.931, 4.172], [1.965, 7.862, 4.172], [1.965, 3.931, 4.172], [0.0, 0.0, 5.513], [7.861, 3.931, 5.513], [3.93, 7.862, 5.513], [3.93, 3.931, 5.513], [0.026, 1.964, 6.959], [-0.03, 5.888, 6.924], [3.915, 1.965, 6.968], [3.919, 5.89, 6.964], [5.907, 2.017, 8.374], [1.91, 5.914, 8.369], [5.901, 5.848, 8.414], [1.966, 1.929, 8.466], [5.819, 0.017, 9.628], [1.998, 3.958, 9.687], [1.911, -0.055, 9.816], [5.979, 3.886, 9.854], [3.892, 4.774, 10.87], [4.004, 7.281, 10.992], [7.576, 7.837, 11.094], [0.192, 3.881, 11.175], [5.642, 3.362, 12.679], [1.792, 7.316, 12.726], [6.98, 5.912, 12.96], [3.024, 1.988, 13.034], [7.387, 1.329, 13.356], [3.504, 5.196, 13.443], [4.784, 7.922, 13.844], [0.889, 3.986, 13.862], [5.647, 5.162, 15.388], [1.731, 1.245, 15.45], [7.64, 7.124, 15.418], [3.698, 3.164, 15.489], [6.571, 2.299, 15.695], [2.615, 6.234, 15.688], [0.744, 4.16, 16.819], [4.701, 0.203, 16.815], [6.63, 6.153, 18.177], [2.694, 2.222, 18.213], [3.685, 5.164, 18.267], [7.615, 1.234, 18.275], [5.653, 3.213, 18.257], [1.71, 7.138, 18.26], [4.634, 0.278, 19.567], [0.723, 4.193, 19.577], [7.589, 7.124, 20.964], [3.666, 3.194, 20.976], [2.687, 6.154, 20.967], [6.616, 2.226, 20.968], [5.646, 5.189, 20.961], [1.716, 1.252, 20.978], [4.657, 0.258, 22.342], [0.723, 4.192, 22.345], [6.613, 6.163, 23.733], [2.681, 2.233, 23.738], [3.677, 5.175, 23.661], [7.605, 1.244, 23.66], [5.634, 3.223, 23.694], [1.707, 7.154, 23.693]]}}], "notes_on_the_results": {"notes": ["in its cell the two crystals have mixed, so the interface isn't abrupt: the barrier there is that of the mixed layer found, and not of the contact's own crystal and face, and the interface energy includes the heat of that reaction, as far as this thin cell and short search let it go", "the search could add or remove atoms at the chemical potentials given, as if from a reservoir, and the interface energy includes what that gained; had the two crystals been their only source, with pure elements left over or the alloy's proportions shifted, the same cells would give 0.03 J/m², or less if those elements reacted in turn", "along (001) this ordered alloy is a stack of pure planes, and the search tried only three of each face's four endings, so which parent compound's layer meets the contact, and a surplus of up to a plane, may come from that limit or from only a slight preference"]}, "run_times": ["structure search with the learned potential PET-MAD (116 atoms): 570 s on 16 vCPUs (Intel Xeon).", "r²SCAN relaxation in our DFT code (116 atoms): 125 s on 16 vCPUs (Intel Xeon).", "r²SCAN single point in our DFT code (116 atoms): 1,169 s on 16 vCPUs (Intel Xeon)."]}